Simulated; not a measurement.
{"material": "amorphous As₃₈Se₃₆Te₂₆", "family": "infrared chalcogenide glasses", "design": {"base": "Te", "second": "Se", "second_percent": 36, "third": "As", "third_percent": 38, "fourth": null, "fourth_percent": 0}, "nominal_atomic_percent": {"As": 38.0, "Se": 36.0, "Te": 26.0}, "method": "One cell of this glass, which learned potentials quenched from the melt and DFT then relaxed. One cell's values scatter about the glass's. The melts were cooled under a load, which was chosen to bring six trial glasses near their measured densities. So fast a quench leaves more disorder than a real glass has, and the composition may really crystallise or unmix. VASP then calculated the cells in r²SCAN+rVV10 at one k-point, without spin. A cell counts as relaxed if no force is over 0.15 eV/Å. A learned potential proposes how the ions follow a strain or a field, and directions in which it slides are pinned. That can leave one cell's modulus a fifth too high. The moduli are Voigt's averages, an upper bound. Neighbours are counted within 0.4 Å of the sum of their covalent radii but not across four-membered rings, and their means are over the atoms. The mean bond length averages each kind of bond's median. The formation energy is from the elements' crystals and molecules, whose runs had their own cutoff and k-meshes, with no correction. The electrons' responses are plain r²SCAN's. The spectrum is of independent electrons on a finer mesh, with the empty bands raised by HSE06's shift. Tauc's line is fitted where α is 100,000 to 400,000 per cm. The index is at 1550 nm, from that spectrum alone. The index leaves out the defects' absorption, below the Tauc gap or under 0.25 eV in r²SCAN. A nearly gapless cell's index can be a fifth from the others'.", "check_against_measurements": {"summary": "Against measurements on chalcogenide films and glasses, this method's mean error, and its root-mean-square error in a change, were: density 3% low and 4% (32 cases, and 1 with no value); Young's modulus 14% low and 20% (32 cases); index 7% high and 11% (18 cases); dielectric constant κ 4% high and 24% (8 cases, and 2 with no value); Tauc gap 22% low and 29% (27 cases). Over amorphous materials of all sorts, they were 1% high and 2% for 50 bond lengths, and 1% high and 13% for 53 coordination numbers. Between like materials the Tauc gap did no better than predicting no change. There were too few cases to judge dielectric constant κ. No formation energy or thermal conductivity was compared.", "properties": {"density": {"bar": "met", "least_change_taken_as_resolved": "10%"}, "Young's modulus": {"bar": "missed, with an error in a change of 20%, against a bar of 13% and 44% for predicting no change", "least_change_taken_as_resolved": "22%"}, "refractive index": {"bar": "missed, with an error in a change of 11%, against a bar of 3.5% and 22% for predicting no change", "least_change_taken_as_resolved": "13%"}, "mean bond length": {"bar": "missed, with an error in a change of 2.7% among films, against a bar of 2% and 22% for predicting no change", "least_change_taken_as_resolved": "4%"}, "mean coordination number": {"bar": "missed, with an error in a change of 13% (15% among films), against a bar of 10% and 69% for predicting no change", "least_change_taken_as_resolved": "17%"}}, "failed": {"Tauc gap, between like materials": "an error in a change of 29%, against a bar of 9% and 24% for predicting no change"}}, "atoms_in_the_cell": {"As": 38, "Se": 36, "Te": 26}, "density_g_per_cm3": 4.848, "youngs_modulus_gpa": 16.765, "mean_coordination": 2.42, "mean_bond_length_angstrom": 2.523, "formation_energy_ev_per_atom": 0.029, "refractive_index": 3.635, "tauc_gap_ev": 0.699, "bulk_modulus_gpa": 15.833, "shear_modulus_gpa": 6.334, "hse06_gap_between_levels_at_gamma_ev": 1.085, "failures": ["It gave no response to a field. Its ε∞ was very uneven or far too large, as a level in the gap can make it, and is left out."], "structure_from_the_learned_potential": {"cubic_cell_side_angstrom": 14.604, "positions_angstrom": {"As": [[7.611, 11.835, 9.146], [13.06, 11.741, 6.867], [1.999, 10.69, 5.553], [1.364, 5.644, 6.685], [12.918, 9.979, 10.025], [8.976, 6.785, 4.664], [7.431, 4.048, 7.059], [1.894, 4.631, 4.487], [13.422, 2.961, 0.176], [8.968, 8.473, 6.523], [3.512, 14.533, 14.382], [14.598, 0.249, 8.363], [10.249, 14.214, 1.658], [1.724, 3.406, 12.786], [7.277, 5.861, 0.428], [1.336, 7.457, 2.853], [14.212, 9.265, 3.116], [2.483, 0.129, 2.038], [10.768, 9.334, 12.967], [7.542, 12.741, 13.977], [6.218, 6.218, 6.973], [9.433, 2.683, 0.734], [8.409, 10.197, 10.866], [4.412, 13.265, 7.883], [1.345, 9.202, 11.232], [1.896, 2.302, 5.29], [10.552, 4.811, 12.596], [4.869, 2.832, 1.836], [14.042, 4.6, 4.095], [7.608, 11.619, 1.581], [10.556, 7.348, 1.331], [11.31, 10.545, 8.17], [3.221, 7.86, 8.607], [4.016, 11.175, 11.001], [7.264, 0.661, 8.778], [3.26, 2.221, 9.623], [9.334, 5.823, 9.624], [14.487, 1.011, 12.078]], "Se": [[12.379, 1.371, 13.323], [6.697, 13.625, 10.472], [1.595, 3.767, 10.415], [8.22, 7.869, 1.367], [11.453, 3.985, 1.186], [7.787, 3.951, 9.42], [4.593, 1.937, 11.668], [2.604, 7.731, 6.296], [11.297, 8.403, 7.078], [1.095, 11.183, 3.361], [5.619, 0.994, 0.428], [0.075, 9.941, 6.833], [0.211, 0.275, 1.128], [14.237, 4.573, 13.092], [1.145, 7.34, 9.705], [11.125, 7.193, 3.693], [11.182, 4.382, 10.34], [1.915, 11.077, 9.799], [0.803, 2.745, 7.34], [10.002, 13.049, 14.152], [13.831, 6.324, 5.753], [8.811, 6.396, 11.914], [3.721, 8.952, 11.841], [11.893, 11.17, 11.906], [0.381, 13.254, 12.488], [7.116, 10.604, 12.894], [8.194, 13.66, 2.749], [14.04, 9.263, 0.68], [12.091, 7.707, 10.309], [7.993, 4.192, 2.03], [14.239, 5.925, 2.087], [9.001, 2.936, 13.016], [2.449, 2.517, 1.738], [13.221, 1.315, 10.053], [4.081, 12.228, 14.38], [13.317, 12.787, 8.996]], "Te": [[10.39, 14.064, 6.408], [12.759, 7.604, 12.776], [4.409, 5.499, 8.74], [5.277, 8.092, 3.558], [12.019, 12.851, 3.236], [6.899, 8.271, 10.071], [2.234, 14.479, 10.174], [6.677, 13.758, 6.584], [9.816, 4.82, 6.214], [5.273, 10.651, 8.626], [3.308, 5.585, 13.149], [6.344, 10.892, 5.095], [13.476, 0.492, 3.891], [5.296, 5.484, 4.633], [9.782, 14.537, 9.029], [5.045, 11.609, 2.167], [2.53, 13.265, 6.023], [1.944, 8.347, 0.456], [4.445, 2.403, 6.051], [12.503, 1.305, 6.519], [4.773, 6.603, 1.197], [13.989, 12.677, 0.183], [5.439, 1.162, 3.795], [5.56, 4.205, 12.284], [9.04, 10.543, 4.879], [11.021, 9.96, 0.958]]}}, "structure_relaxed_by_dft": {"cubic_cell_side_angstrom": 14.557, "positions_angstrom": {"As": [[7.694, 12.004, 9.225], [13.235, 11.677, 6.888], [2.132, 10.688, 5.513], [1.466, 5.576, 6.655], [13.093, 9.912, 10.077], [9.148, 6.646, 4.783], [7.387, 4.027, 6.952], [1.936, 4.429, 4.47], [13.141, 2.658, 0.278], [9.276, 8.39, 6.575], [3.464, 0.052, 14.27], [14.478, 0.39, 8.171], [10.231, 14.163, 1.734], [1.457, 3.081, 12.857], [7.283, 5.756, 0.344], [1.322, 7.429, 2.955], [14.113, 9.193, 3.383], [2.363, 14.53, 1.914], [10.801, 9.236, 12.98], [7.443, 12.801, 14.063], [6.413, 6.322, 6.823], [9.163, 2.437, 0.543], [8.494, 10.468, 11.022], [4.428, 13.339, 7.878], [1.448, 9.15, 11.231], [1.878, 2.188, 5.485], [10.427, 4.651, 12.502], [4.487, 2.889, 2.064], [14.053, 4.454, 4.031], [7.483, 11.721, 1.717], [10.496, 7.127, 1.342], [11.524, 10.454, 8.184], [3.299, 8.037, 8.403], [4.111, 11.199, 11.0], [7.197, 0.754, 8.5], [3.119, 2.588, 9.547], [9.257, 5.835, 9.543], [14.285, 1.115, 11.859]], "Se": [[12.18, 1.274, 13.131], [6.664, 13.824, 10.382], [1.554, 4.053, 10.677], [8.146, 7.644, 1.576], [11.144, 3.735, 1.147], [7.659, 3.969, 9.343], [4.592, 2.111, 11.48], [2.715, 7.61, 6.132], [11.61, 8.319, 7.052], [0.99, 11.178, 3.446], [5.423, 1.232, 0.529], [0.301, 9.866, 6.872], [0.094, 14.373, 1.059], [14.057, 4.382, 13.302], [1.28, 7.415, 9.546], [11.251, 6.906, 3.657], [11.094, 4.369, 10.222], [1.953, 11.118, 9.935], [0.632, 2.843, 7.394], [9.904, 12.91, 14.213], [13.849, 6.152, 5.739], [8.781, 6.398, 11.839], [3.834, 8.985, 11.855], [12.021, 11.097, 11.985], [0.434, 13.383, 12.162], [7.064, 10.644, 12.972], [8.091, 13.842, 2.754], [13.794, 9.227, 0.973], [12.157, 7.659, 10.313], [7.737, 3.936, 1.872], [14.318, 5.801, 2.059], [8.795, 2.823, 12.77], [2.124, 2.38, 1.842], [13.04, 1.471, 9.831], [4.109, 12.283, 14.4], [13.418, 12.745, 9.006]], "Te": [[10.35, 13.865, 6.286], [12.722, 7.454, 12.796], [4.737, 5.848, 8.83], [5.214, 8.29, 3.439], [11.875, 12.737, 3.348], [7.103, 8.495, 10.063], [2.14, 0.204, 9.962], [6.667, 13.691, 6.438], [9.888, 4.581, 6.234], [5.387, 10.746, 8.642], [3.238, 5.52, 13.17], [6.436, 10.174, 5.111], [13.437, 0.397, 3.766], [5.441, 5.672, 4.495], [9.756, 0.238, 8.834], [4.891, 11.759, 2.227], [2.488, 13.239, 6.106], [1.978, 8.47, 0.654], [4.401, 2.517, 6.303], [12.305, 1.291, 6.275], [4.714, 6.795, 0.703], [13.878, 12.313, 14.162], [5.292, 1.263, 4.006], [5.564, 4.346, 12.158], [9.164, 10.264, 4.713], [10.976, 9.72, 1.062]]}}, "run_times": ["melt and quench on a learned NEP in LAMMPS, and an anneal on PET-MAD-S 1.6, 6 runs (100 atoms): 705 to 1,149 s each on 4 vCPUs (AMD EPYC, Intel Xeon).", "r²SCAN+rVV10 relaxation in VASP, 6 runs (100 atoms): 589 to 3,080 s each on 16 vCPUs (AMD EPYC, Intel Xeon).", "r²SCAN response to a field in VASP, with no result: 133 s on 16 vCPUs (AMD EPYC).", "r²SCAN+rVV10 elastic constants in VASP, 5 runs (100 atoms): 977 to 1,812 s each on 16 vCPUs (AMD EPYC).", "HSE06 levels in VASP, 4 runs (100 atoms): 174 to 383 s each on 16 vCPUs (AMD EPYC, Intel Xeon).", "r²SCAN optical spectrum in VASP, 4 runs (100 atoms): 600 to 916 s each on 16 vCPUs (AMD EPYC, Intel Xeon).", "r²SCAN response to a field in VASP, 3 runs (100 atoms): 2,297 to 2,952 s each on 16 vCPUs (AMD EPYC).", "r²SCAN+rVV10 force constants in VASP, 2 runs (100 atoms): 462 to 468 s each on 16 vCPUs (Intel Xeon).", "r²SCAN+rVV10 elastic constants in VASP, with no result: 1,485 s on 16 vCPUs (AMD EPYC)."]}